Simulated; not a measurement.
{"formula": "CeUO4", "space_group": "R-3m", "property": "electric field gradients and quadrupole couplings", "method": {"name": "r²SCAN+U (U = 1 eV on Ce and 1 eV on uranium)", "program": "dft", "known_error": "In our tests on 74 crystals, none a known magnet or with a U, 83 quadrupole couplings lay typically 10% from the measured ones, but small ones can be far off, and in four salts with nearly degenerate d orbitals Fe's Mössbauer splittings were mostly 1.6 to 3 times too large."}, "notes": ["The gradients are for atoms at rest. Vzz is the tensor's principal value of largest size. A coupling is the size of eQVzz/h, for the isotope's tabulated quadrupole moment Q (Stone, IAEA, INDC(NDS)-0833, 2021). A site's number counts its element's sites in the structure's order.", "Spin–orbit coupling is left out, which can move the gradients at and beside Ce and U. In our tests it moved some heavy elements' by next to nothing, and Bi's in Bi₂Se₃ by over half.", "The gradients are those of the magnetic state, whose order, uneven filling of the orbitals or slight distortion can give a site a gradient or an asymmetry that the structure's symmetry forbids. Where it makes a site's atoms differ, the largest is given. An NQR line leaves out the hyperfine field of that order, which would split it.", "The remaining notes are on the crystal's structure and ground state.", "The ground state's moments on uranium are the spins alone, without the orbital moments that spin–orbit coupling brings. The real moments on uranium, and their order, may be quite different, or they may vanish.", "The ground state's two gaps alone don't show whether spin–orbit coupling has inverted the bands.", "In our tests on UO₂, CeO₂ and CeF₃, the gap in r²SCAN+U was about 1 to 3 eV too narrow (against the measured gaps in Chen and Kaltsoyannis, J. Phys. Chem. C 126, 11426, 2022; Lukens et al., Chemical Science, 2023; and Itoh et al., Journal of Luminescence, 2009).", "With spin–orbit coupling a gap in r²SCAN+U is usually too narrow, unless the bands are inverted, so it needn't be nearer the real one than the gap without.", "r²SCAN+U can choose the wrong magnetic order, or give one to a crystal that really has none."], "caution": "Some of these results are doubtful; see the notes after them.", "values": {"sites": {"Ce": {"Vzz_1e21_V_per_m2": null}, "U": {"Vzz_1e21_V_per_m2": null}, "O1": {"Vzz_1e21_V_per_m2": 0.87, "asymmetry": 0.46, "Vzz_axis": "towards a neighbouring U", "isotope": "17O", "quadrupole_coupling_size_MHz": 0.541, "highest_NQR_line_MHz": 0.157}, "O2": {"Vzz_1e21_V_per_m2": 0.77, "asymmetry": 0.78, "Vzz_axis": "along c (towards a neighbouring U)", "isotope": "17O", "quadrupole_coupling_size_MHz": 0.475, "highest_NQR_line_MHz": 0.13}}}, "structure": {"cell": {"a": 3.92, "c": 18.588}, "sites": [["Ce", "3a", 0, 0, 0], ["U", "3b", 0, 0, 0.5], ["O", "6c", 0, 0, 0.1334], ["O", "6c", 0, 0, 0.3841]], "relaxed_in": "r²SCAN+U (U = 1 eV on Ce and 1 eV on uranium)", "starting_structure": "a calculated one from the Alexandria database"}, "ground_state": {"method": "r²SCAN+U", "program": "dft", "energy_above_hull_meV_per_atom": 0, "magnetic_order": "antiferromagnetic"}, "notes_on_the_results": {"notes": ["In 10²¹ V/m², Vzz comes out as −2.97 (asymmetry 0.24) at Ce and +18.9 (asymmetry 1.00) at U. That isn't given as a value, since the f shell may be partly filled, and this calculation can't be relied on for which of its orbitals are filled.", "By Löwdin's projections, O1's p orbital along the axis of Vzz holds 1.58 electrons, and the two across it 1.62 each on average; O2's p orbital along the axis of Vzz holds 1.58 electrons, and the two across it 1.63 each on average. These counts move charge from anions to cations, so they compare only between sites with like neighbours, and to about 0.03 electron. In our tests an imbalance of under 0.2 electron followed the gradient poorly.", "Where the asymmetry is near 1, Vzz's sign and axis say little.", "The remaining notes are on the crystal's structure and ground state.", "An order of the f orbitals strains the crystal by up to 1.8% and shifts atoms by up to 0.02 Å, which is averaged out in the structure that is given.", "The electrons with a U may settle in several states, and this is the lowest that a search found in this cell. An order of f orbitals can distort a crystal far more here than it really does."]}, "run_times": {"this_property": ["r²SCAN+U single point with electric field gradients (12 atoms, 256 k-points, spin-polarised): 36 s on 16 vCPUs (AMD EPYC).", "r²SCAN+U single point (12 atoms, 256 k-points, spin-polarised): 27 s on 16 vCPUs (AMD EPYC).", "Together these used 17 vCPU-minutes."]}}